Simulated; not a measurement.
{"formula": "Zn2SiO4", "space_group": "I-42m", "property": "electronic permittivity and Born charges", "method": {"name": "HSE06 perturbation theory, with the ions held, on the structure from r²SCAN", "program": "dft", "known_error": "In our tests of HSE06 on 19 crystals without moments, the electronic permittivity was typically 2% from the measured one, and at worst 35% too low."}, "notes": ["The indices and the reflectance, at normal incidence, hold well below the gap and above the vibrations, and the polarisability is by Clausius and Mossotti's relation. A single permittivity is a mean over directions, and the single index and the reflectance follow from the mean electronic permittivity. The principal indices are listed lowest first, and the birefringence is their spread.", "Tensors have x along a and y in the plane of a and b, and a Born tensor is that of the atom at its site's listed position, with a row for each direction of the field.", "The structure's stability wasn't tested in HSE06.", "The remaining notes are on the crystal's structure and ground state.", "The gap in r²SCAN is typically 20 to 30% too narrow, by our tests."], "caution": "The crystal's structure or ground state is in some doubt; see the notes after the results.", "structure": {"cell": {"a": 4.727, "c": 7.692}, "sites": [["Zn", "4d", 0, 0.5, 0.25], ["Si", "2a", 0, 0, 0], ["O", "8i", 0.2, 0.2, 0.1215]], "relaxed_in": "r²SCAN", "starting_structure": "a calculated one from the Alexandria database"}, "values": {"electronic_permittivity": 2.88, "refractive_index": 1.7, "principal_refractive_indices": [1.691, 1.701, 1.701], "birefringence": 0.01, "reflectance_below_the_gap": 0.067, "electronic_polarisability_Å3_per_formula_unit": 7.91, "electronic_permittivity_tensor": [[2.89, 0, 0], [0, 2.89, 0], [0, 0, 2.86]], "born_charges_e": [{"site": "Zn", "mean": 2.12, "tensor": [[2.2, 0.1, 0], [-0.1, 2.2, 0], [0, 0, 1.94]]}, {"site": "Si", "mean": 2.98, "tensor": [[2.77, 0, 0], [0, 2.77, 0], [0, 0, 3.4]]}, {"site": "O", "mean": -1.8, "tensor": [[-1.79, 0.09, -0.43], [0.09, -1.79, -0.43], [-0.42, -0.42, -1.82]]}]}, "measured": ["Measured on Zn2SiO4 (willemite): refractive index 1.691 (natural mineral).", "Measured on Zn2SiO4 (willemite, R-3): refractive index 1.69 (at 589 nm).", "Measured on Zn2SiO4 (willemite, R-3): refractive index 1.691 (at 589 nm).", "Measured on Zn2SiO4 (rhombohedral, R-3): size of the birefringence 0.02.", "Measured on Zn2SiO4 (phase not stated): size of the birefringence 0.009 (at 589 nm, biaxial form)."], "ground_state": {"method": "r²SCAN", "program": "dft", "energy_above_hull_meV_per_atom": 30, "magnetic_order": "none"}, "notes_on_the_results": {"notes": ["The remaining notes are on the crystal's structure and ground state.", "The crystal lies 30 meV per atom above another structure of this formula, a measured one (COD 9007627) in space group R-3."]}, "run_times": {"this_property": ["HSE06 single point (7 atoms, 3×3×3 k-mesh): 5 s on 16 vCPUs (AMD EPYC).", "HSE06 DFPT permittivity and Born charges with their ground state (7 atoms, 3×3×3 k-mesh, further k-points of its own for the field's response): 14 s on 16 vCPUs (AMD EPYC).", "Together these used 5.1 vCPU-minutes."]}}